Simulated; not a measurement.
{"formula": "C15H12S8", "space_group": "P2_1/c", "property": "Bader charges", "method": {"name": "r²SCAN+rVV10, with Bader's analysis of the density", "program": "our DFT code", "known_error": "In our tests on over 100 crystals, our DFT code's and VASP's mean charges of an element differed by 0.01 e in the median, and by about 0.3 e at most, in perchlorates, where our DFT code's match a calculation with all the electrons."}, "notes": ["Sites are numbered by element in the order of the structure's list, and are given only where an element's atoms differ by 0.05 e or more.", "A Bader charge is not an oxidation state: in a salt it's usually smaller, and in an alloy it also counts how the atoms share the space.", "Our own script averages the atoms' charges, and gives any maximum of the density on a bond between two like atoms of a non-metal or metalloid to those atoms."], "caution": "The crystal's structure or ground state is in some doubt; see the notes after the results.", "values": {"mean_charges_e": {"C": -0.21, "H": 0.04, "S": 0.33}, "charges_of_unlike_sites_e": {"C1": -1.28, "C2": 0.0, "C3": -0.2, "C4": -0.15, "C5": -0.26, "C6": -0.18, "C7": 0.0, "C8": -0.14, "S1": 0.65, "S2": 0.25, "S3": 0.2, "S4": 0.21}, "mean_basin_volumes_Å3": {"C": 10.3, "H": 6.7, "S": 26.1}}, "structure": {"cell": {"a": 8.739, "b": 6.86, "c": 14.821, "beta": 91.6}, "sites": [["C", "2a", 0, 0, 0], ["C", "4e", 0.0096, 0.1219, 0.3214], ["C", "4e", 0.1768, 0.1286, 0.3047], ["C", "4e", 0.2968, 0.1393, 0.3662], ["C", "4e", 0.4308, 0.5021, 0.019], ["C", "4e", 0.4364, 0.1319, 0.2337], ["C", "4e", 0.4344, 0.6281, 0.3295], ["C", "4e", 0.443, 0.1416, 0.3261], ["H", "4e", 0.0104, 0.5571, 0.1126], ["H", "4e", 0.0525, 0.5356, 0.2296], ["H", "4e", 0.0422, 0.7673, 0.1787], ["H", "4e", 0.341, 0.5403, 0.3002], ["H", "4e", 0.39, 0.7746, 0.3414], ["H", "4e", 0.4684, 0.5653, 0.3947], ["S", "4e", 0.1078, 0.6363, 0.4474], ["S", "4e", 0.2473, 0.1262, 0.1969], ["S", "4e", 0.2773, 0.1483, 0.4838], ["S", "4e", 0.3862, 0.6568, 0.1092]], "relaxed_in": "r²SCAN+rVV10", "starting_structure": "a measured one from the Crystallography Open Database"}, "ground_state": {"method": "r²SCAN+rVV10", "program": "our DFT code", "energy_above_hull_meV_per_atom": 180, "magnetic_order": "none"}, "notes_on_the_results": {"notes": ["The remaining notes are on the crystal's structure and ground state.", "Its volume ends 6% smaller than in the measured structure from which it began. The calculation leaves out thermal and zero-point expansion.", "In our tests on crystals of molecules, so narrow a gap in r²SCAN+rVV10 was typically 25 to 40% narrower than HSE06's, which may itself be too narrow."]}, "run_times": {"this_property": ["Our DFT code, r²SCAN+rVV10 single point with Bader charges (70 atoms, 48 k-points): 57 s on 16 vCPUs (Intel Xeon)."]}}